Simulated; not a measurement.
{"formula": "Yb5Co4Ge10", "space_group": "P4/mbm", "property": "magnetic ground state among collinear orders", "method": {"name": "r²SCAN", "program": "dft", "known_error": "On compounds of Ce, Yb and the actinides in our tests, it told rightly whether a magnet has a net moment or is an antiferromagnet in 29 of 41, and gave moments to 30 of 43 that have no magnetic order. Its competing phases and elements may have used any of our builds. Put on one zero, their energies agreed within 0.13 meV per atom in nine of ten, but about one magnetic run in fifty ended in another state."}, "notes": ["The moments are spins alone, and a site's is that within a sphere whose radius is about 0.4 of its atom's shortest bond.", "A label such as Yb2 counts that element's sites, in the structure's order.", "The values with spin–orbit coupling rest on a further run, with no atom moved and the spins started along c. All the others leave it out.", "r²SCAN binds trivalent Yb too weakly, by about 0.6 eV for each Yb atom beyond its usual error, and divalent YbCl₂ by 0.4, in our tests against measurement. It also puts Yb's filled 4f levels too high, which narrows the gap of a compound of divalent Yb or closes it. r²SCAN puts the magnetic metals Cr, Fe and Co too low in energy beside many of their compounds, so one that has been made can seem unstable, most of all where that element is among its competing phases.", "Plain r²SCAN's moments in the antiferromagnetic metals that we tested were about right where the measured ones are large, but 1 to 2 μB too high where those are about 2 μB or less. Plain r²SCAN also gives moments, small or large, to many metals that have no magnetic order."], "caution": "Some of these results are doubtful; see the notes after them.", "values": {"magnetic_order": "antiferromagnetic", "kind_of_order_is_decided_in_this_method": false, "net_moment_μB_per_formula_unit": 0.0, "site_moments_μB": {"Yb2": [0.25, -0.25], "Yb3": [0.36, -0.36], "Co": [0.14, -0.14, 0.03, -0.03]}, "with_spin_orbit": {"sizes_of_spin_moments_μB": {"Yb": {"from": 0.0, "to": 0.22}}}, "without_it_on_the_same_k_points": {"sizes_of_spin_moments_μB": {"Yb": {"from": 0.0, "to": 0.36}}}, "list_of_orders": [{"order": "spins opposed in none of the Yb3–Yb3 pairs at 4.17 Å, all at 6.34 Å, half at 6.58 Å and all of the Co–Yb3 pairs at 6.39 Å", "energy_meV_per_magnetic_atom": -1.2}, {"order": "spins opposed in all of the Yb3–Yb3 pairs at 4.17 Å, none at 6.34 Å and all at 6.58 Å", "energy_meV_per_magnetic_atom": -0.9}, {"order": "spins opposed in all of the Yb3–Yb3 pairs at 4.17 Å, none at 6.34 Å and half at 6.58 Å", "energy_meV_per_magnetic_atom": -0.2}, {"order": "parallel spins", "energy_meV_per_magnetic_atom": 0}]}, "structure": {"cell": {"a": 12.642, "c": 4.166}, "sites": [["Yb", "2a", 0, 0, 0], ["Yb", "4h", 0.111, 0.611, 0.5], ["Yb", "4h", 0.3228, 0.8228, 0.5], ["Co", "8i", 0.025, 0.2446, 0], ["Ge", "4g", 0.4302, 0.9302, 0], ["Ge", "8i", 0.155, 0.8014, 0], ["Ge", "8j", 0.0043, 0.1667, 0.5]], "relaxed_in": "r²SCAN", "starting_structure": "a calculated one from the Materials Project"}, "ground_state": {"method": "r²SCAN", "program": "dft", "energy_above_hull_meV_per_atom": 13}, "notes_on_the_results": {"notes": ["By their coarse meshes of k-points, the list's energies can be several meV off.", "The magnetic order is undecided, since the lowest states are too close to rank with confidence. One of them has a net moment of 1.5 μB per formula unit, and the values are for another. Spins are opposed in half of the Yb2–Yb3 pairs at 3.74 Å and in none at 3.79 Å. DFT often gives a metal weak moments that the real one lacks, so this one's may not be real.", "This is the lowest state found from ten collinear starts. The list's distances and energies, per magnetic atom, are from rougher runs with fewer k-points, on the structure relaxed from parallel spins. The order that ends lowest has none of Yb3–Yb3 at 4.17 Å, all at 6.34 Å and half at 6.58 Å opposed. With the full k-points, and relaxed only where that promised a gain, this state lies 1.3 meV per magnetic atom below parallel spins. Relaxing this order promised next to no gain, so its structure is the one to which the parallel start relaxed. The list leaves out further states, from −0.1 up. The atoms that count as magnetic here are 4/5 of the Yb.", "Spin–orbit coupling takes the ground state's density of states at the Fermi level from 1.08 to 1.58 per eV per atom. So large a change may come from a sharp peak, and is then unreliable."]}}